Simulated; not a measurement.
{"formula": "HgCdS2", "space_group": "P3m1", "property": "Seebeck coefficient against doping and temperature", "of": {"carriers": "holes"}, "method": {"name": "Boltzmann equation at a constant relaxation time, on HSE06's bands with spin–orbit coupling, as our own script fitted them to its levels and r²SCAN's", "program": "The DFT code and BoltzTraP2 26.3.1", "known_error": "In our tests on 16 doped crystals with gaps under 1 eV in r²SCAN, it missed 66 measured coefficients by 20 μV/K in the median, and nine in ten by under 70."}, "notes": ["BoltzTraP2 interpolated the bands from 96 k-points that symmetry leaves distinct, and misses further points near the edges by about 3 meV.", "Each mass is that of one parabolic band with as many holes and the same conductivity or Seebeck coefficient.", "The values without an axis are for grains of all orientations side by side.", "While one sign of carrier conducts, the coefficient depends on how the relaxation time changes with energy, and not on its length. The second set of values has scattering in proportion to the density of states, which in doped crystals missed measurements by more, nearly always falling short, and sometimes had the wrong sign.", "Doping only moves the Fermi level in the static crystal's bands, which is crude at 10²¹ per cm³. Phonon drag and polarons are left out, and whether the crystal can be so doped or so heated isn't calculated.", "The remaining notes are on the crystal's structure and ground state.", "Without spin–orbit coupling, a narrow gap in r²SCAN+rVV10 of a compound of Sb, Te, Hg or Tl can be too wide as well as too narrow."], "caution": "Some of these results are doubtful; see the notes after them.", "structure": {"cell": {"a": 4.159, "c": 6.765}, "sites": [["Hg", "1a", 0, 0, 0], ["Cd", "1b", "1/3", "2/3", 0.497], ["S", "1a", 0, 0, 0.378], ["S", "1b", "1/3", "2/3", 0.8727]], "relaxed_in": "r²SCAN+rVV10", "starting_structure": "a calculated one, made by putting other elements into a structure from the Materials Project or the Crystallography Open Database and relaxing it with the learned potential PET-OMat"}, "values": {"net_doping_per_cm3": [1e+18, 1e+19, 1e+20, 1e+21], "seebeck_coefficient_microvolt_per_K": {"300 K": [549, 352, 165, 57], "600 K": [645, 447, 255, 105], "900 K": [700, 508, 314, 143]}, "seebeck_coefficient_with_scattering_by_density_of_states_microvolt_per_K": {"300 K": [496, 300, 122, 27], "600 K": [583, 386, 195, 62], "900 K": [416, 440, 249, 95]}, "seebeck_coefficient_by_axis_microvolt_per_K": {"a": {"300 K": [549, 352, 164, 56], "600 K": [643, 445, 252, 105], "900 K": [699, 506, 312, 143]}, "c": {"300 K": [549, 353, 170, 59], "600 K": [653, 455, 263, 106], "900 K": [704, 515, 320, 144]}}, "conductivity_over_relaxation_time_1e18_per_ohm_m_s": {"300 K": [0.027, 0.27, 2.8, 25], "600 K": [0.026, 0.26, 2.6, 24], "900 K": [0.026, 0.25, 2.5, 24]}, "conductivity_over_relaxation_time_by_axis_1e18_per_ohm_m_s": {"a": {"300 K": [0.032, 0.32, 3.3, 28], "600 K": [0.031, 0.31, 3.1, 28], "900 K": [0.03, 0.3, 2.9, 28]}, "c": {"300 K": [0.017, 0.17, 1.7, 18], "600 K": [0.017, 0.17, 1.7, 17], "900 K": [0.017, 0.17, 1.7, 17]}}, "undoped_seebeck_coefficient_microvolt_per_K": {"900 K": -495}, "undoped_seebeck_coefficient_with_scattering_by_density_of_states_microvolt_per_K": {"900 K": -630}, "undoped_seebeck_coefficient_by_axis_microvolt_per_K": {"a": {"900 K": -469}, "c": {"900 K": -553}}, "undoped_conductivity_over_relaxation_time_1e18_per_ohm_m_s": {"900 K": 0.0046}, "undoped_conductivity_over_relaxation_time_by_axis_1e18_per_ohm_m_s": {"a": {"900 K": 0.0048}, "c": {"900 K": 0.0044}}, "undoped_carriers_of_each_sign_per_cm3": {"900 K": 2.1e+16}, "fermi_level_below_the_valence_band_top_eV": {"300 K": [-0.1, -0.04, 0.04, 0.21], "600 K": [-0.25, -0.13, 0.0, 0.2], "900 K": [-0.43, -0.25, -0.07, 0.18]}, "conductivity_mass_in_electron_masses": {"300 K": [1.0, 1.0, 1.0, 1.1], "600 K": [1.1, 1.1, 1.1, 1.2], "900 K": [1.1, 1.1, 1.1, 1.2]}, "seebeck_mass_in_electron_masses": {"300 K": [1.5, 1.5, 1.5, 1.9], "600 K": [1.6, 1.6, 1.6, 1.9], "900 K": [1.7, 1.7, 1.8, 1.9]}, "highest_power_factor_over_relaxation_time_1e10_W_per_m_K2_s": {"300 K": 7.9, "600 K": 27, "900 K": 49}, "doping_at_that_power_factor_per_cm3": {"300 K": 1e+21, "600 K": 1e+21, "900 K": 1e+21}, "seebeck_coefficient_at_that_power_factor_microvolt_per_K": {"300 K": 57, "600 K": 105, "900 K": 143}, "with_a_coefficient_of_at_least_100_microvolt_per_K": {"highest_power_factor_over_relaxation_time_1e10_W_per_m_K2_s": {"300 K": 7.7}, "doping_at_that_power_factor_per_cm3": {"300 K": 1e+20}, "seebeck_coefficient_at_that_power_factor_microvolt_per_K": {"300 K": 140}}, "gap_of_these_bands_eV": 1.17}, "ground_state": {"method": "r²SCAN+rVV10", "program": "dft", "energy_above_hull_meV_per_atom": 25, "magnetic_order": "none"}, "notes_on_the_results": {"notes": ["The bands are r²SCAN's, corrected by a fit to HSE06's own levels at 50 k-points. Near the edges the fit misses a point that is left out of it by about 4 meV, on average.", "The bands have a gap of 1.17 eV, against a gap of 0.57 eV in r²SCAN with spin–orbit coupling.", "Within 0.3 eV of their top, the valence bands have maxima at Γ (one valley, shared by 2 bands) and at Γ (one valley, 0.13 eV lower).", "At 900 K and light doping, the undoped crystal's own electrons and holes shrink the second set's values, which then hang on the gap.", "The undoped values hang on the gap, and the coefficient above all on the assumption that electrons and holes have the same relaxation time. At 900 K they hold only for a perfect crystal, since a real one's defects can outnumber so few carriers. At 300 and 600 K the gap is too wide for the sums to give them.", "The highest power factor is sought among the dopings of 10¹⁷ to 10²¹ per cm³ that give the coefficient the carriers' own sign, and leave the Fermi level within 0.5 eV of the gap. At 300, 600 and 900 K it is still rising at one of those limits. At 300 K its coefficient is under 100 μV/K in size, so the carriers' own conduction of heat would leave a poor thermoelectric."]}, "run_times": {"this_property": ["r²SCAN single point, 2 runs (4 atoms): 4 s (144 k-points) and 8 s (450 k-points) on 4 vCPUs (Intel Xeon 6975P-C).", "r²SCAN single point with band energies, 2 runs (4 atoms, 288 k-points): 8 s (bands at 4 k-points) and 15 s (bands at 173 k-points) on 4 vCPUs (Intel Xeon).", "r²SCAN+SOC single point with band energies, 7 runs (4 atoms, 240 k-points): from 10 s (bands at 6 k-points) to 46 s (bands at 56 k-points) on 4 vCPUs (Intel Xeon), summing to 2.4 min.", "Gaussian-process model of a hybrid's correction to the bands, 3 runs: 1 s each on 4 vCPUs (Intel Xeon), summing to 3 s.", "HSE06+SOC single point with band energies, 2 runs (4 atoms, 75 k-points, light settings): 47 s (bands at 12 k-points) and 99 s (bands at 26 k-points) on 16 vCPUs.", "BoltzTraP2, band interpolation and Boltzmann transport (4 atoms, 12 bands, 96 irreducible k-points): 30 s on 4 vCPUs (Intel Xeon).", "BoltzTraP2, band interpolation and search for valleys (4 atoms, 12 bands, 96 irreducible k-points): 26 s on 4 vCPUs (Intel Xeon).", "Together these used 55 vCPU-minutes."]}}